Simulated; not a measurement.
{"formula": "BaLaBiFeO6", "space_group": "Cm", "property": "band gap", "method": {"name": "HSE06, without phonons or spin–orbit coupling", "program": "dft", "known_error": "In our tests HSE06 left no gap in two magnets that are measured to have one of about 1 eV or more."}, "notes": ["The calculation keeps the crystal's symmetry, so it could miss a gap that needs orbitals or charges to order, or atoms to pair.", "The remaining notes are on the crystal's structure and ground state.", "r²SCAN+U can choose the wrong magnetic order, or give one to a crystal that really has none."], "caution": "The crystal's structure or ground state is in some doubt; see the notes after the results.", "structure": {"cell": {"a": 10.085, "b": 5.878, "c": 5.896, "beta": 125.05}, "sites": [["Ba", "2a", 0, 0, 0], ["La", "2a", 0.4973, 0, 0.4739], ["Bi", "2a", 0.2489, 0, 0.7447], ["Fe", "2a", 0.7505, 0, 0.2467], ["O", "2a", 0.5131, 0, 0.9021], ["O", "2a", 0.9877, 0, 0.546], ["O", "4b", 0.2006, 0.277, 0.4535], ["O", "4b", 0.2966, 0.2431, 0.0758]], "relaxed_in": "r²SCAN+U (U = 2.5 eV on Fe)", "starting_structure": "a calculated one from the Alexandria database"}, "values": {"band_gap_eV": 0.0, "sizes_of_the_largest_moments_within_atomic_spheres_μB": {"Fe": 3.93}}, "ground_state": {"method": "r²SCAN+U", "program": "dft", "energy_above_hull_meV_per_atom": 99, "band_gap_eV": 0.0, "band_gap_with_spin_orbit_eV": 0.0, "magnetic_order": "ferromagnetic"}, "notes_on_the_results": {"notes": ["It isn't counted as a half-metal in HSE06: the minority spin has a gap of 2.10 eV, but the Fermi level lies at or beyond its lower edge.", "The remaining notes are on the crystal's structure and ground state.", "The crystal comes out as a metal with its U, which suits insulators: a U favours moments, and an order of charges or orbitals that would open a gap can be missed."]}, "run_times": {"this_property": ["HSE06 single point with band energies, 2 runs (10 atoms, 5×5×5 k-mesh, bands at 3 k-points, spin-polarised): 3.6 to 4.0 min each on 16 vCPUs (AMD EPYC).", "PBEsol+U single point, 2 runs (10 atoms, 16 k-points, spin-polarised): 7 to 9 s each on 4 vCPUs (AMD EPYC).", "PBEsol+U search for the lowest filling of the orbitals (10 atoms, 16 k-points, spin-polarised, light settings): 9 s on 4 vCPUs (AMD EPYC).", "Together these used 2.0 vCPU-hours."]}}